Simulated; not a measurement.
{"formula": "BaAu2GeS4", "space_group": "I222", "property": "band gap under pressure", "method": {"name": "r²SCAN+rVV10, from cells of slightly less and more volume with the shape and atoms relaxed, at 0 K", "program": "dft", "known_error": "In our tests of r²SCAN on nine mostly stiff crystals without moments, the gap's dE/d ln V was on average 1.0 eV from the measured one and its dE/dP 7 meV per GPa, though a soft crystal's error per GPa can be many times that."}, "notes": ["The slopes leave out spin–orbit coupling, which can change them."], "caution": "The crystal's structure or ground state is in some doubt; see the notes after the results.", "structure": {"cell": {"a": 6.365, "b": 7.697, "c": 8.048}, "sites": [["Ba", "2a", 0, 0, 0], ["Au", "4j", 0, 0.5, 0.1805], ["Ge", "2c", 0, 0, 0.5], ["S", "8k", 0.1976, 0.1696, 0.6636]], "relaxed_in": "r²SCAN+rVV10", "starting_structure": "a calculated one, made by putting other elements into a structure from the Materials Project or the Crystallography Open Database and relaxing it with the learned potential PET-OMat"}, "values": {"gap_slope_with_pressure_meV_per_GPa": -132, "gap_slope_with_log_volume_eV": 4.73, "least_direct_gap_slope_with_log_volume_eV": 5.29, "hydrostatic_bulk_modulus_GPa": 35.8}, "ground_state": {"method": "r²SCAN+rVV10", "program": "dft", "energy_above_hull_meV_per_atom": 16, "band_gap_eV": 1.0, "band_gap_with_spin_orbit_eV": 0.95, "magnetic_order": "none"}, "notes_on_the_results": {"notes": ["With 2% less and more volume (steps of 0.02 in ln V), and the shape and atoms relaxed, the pressure changes by +0.75 and −0.68 GPa, which is a bulk modulus of 35.8 GPa. Each 1% of volume changes a by 0.08%, b by 0.56% and c by 0.36%.", "The r²SCAN+rVV10 gap changes by −97 meV when squeezed and by +92 meV when stretched, so dE/d ln V is 4.73 eV and dE/dP is −132.1 meV per GPa.", "The least direct gap changes by −109 meV when squeezed and by +103 meV when stretched, so its dE/d ln V is 5.29 eV and its dE/dP is −147.8 meV per GPa.", "The remaining notes are on the crystal's structure and ground state.", "The crystal lies 16 meV per atom above another structure of this formula, one built by analogy with a form of BaAu₂SnS₄, in space group C222_1.", "At its size, the gap in r²SCAN+rVV10 is typically 20 to 40% too narrow, by our tests, and can be under half the real one."]}, "run_times": {"this_property": ["r²SCAN+rVV10 relaxation in a fixed cell, 6 runs (8 atoms, 192 k-points): from 9 s (1 step) to 18 s (4 steps) on 16 vCPUs (AMD EPYC), summing to 82 s.", "r²SCAN+rVV10 single point with band energies, 3 runs (8 atoms, bands at 37 k-points): from 14 s (45 k-points) to 26 s (5×5×5 k-mesh) on 4 vCPUs (AMD EPYC), summing to 55 s.", "Together these used 26 vCPU-minutes."]}}